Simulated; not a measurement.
{"property": "capture of carriers at a defect's level", "host": "zinc-blende AlAs", "formula": "AlAs", "space_group": "F-43m", "defect": "Al on a site of As", "symbol": "Al_As", "level": "(+4/+3)", "series": ["Capture at the levels of Al_As in zinc-blende AlAs", "Capture at the (+4/+3) level of Al_As in zinc-blende AlAs, alone and with a neighbouring defect", "Capture at the (+4/+3) level of defects on a site of As in zinc-blende AlAs", "Capture at the (+4/+3) level of Al on an anion's site, in several hosts"], "method": "Every value is calculated by DFT, and not measured, in our plane-wave PAW DFT code. Each is under its method's name: the screened hybrid HSE06; DD-r²SCAN, which is r²SCAN with a share of 1/ε∞ = 0.121 of unscreened exact exchange; the middle-range hybrid HISS; or plain r²SCAN, whose gap is too narrow. The cell has 216 sites, on r²SCAN's lattice, with a shifted 2×2×2 k-mesh and smooth cutoffs centred on 300 eV (HSE06 and HISS) and 360 eV (DD-r²SCAN and r²SCAN). The defect's runs and the band edges take large frozen cores for As. Each charge's start came from a search of many sites, shapes and spins in r²SCAN and HSE06. HSE06 relaxed those starts. To find two states that a downhill path joins, one charge's structure is then given the other charge and relaxed. Each method relaxed both states at those spins, and followed each along the line through the minima, with closed shells kept unpolarised. Lower electronic states were searched for at both minima's structures, and not at the other points. The points take a looser SCF tolerance than the default, which moved a test's energy by under 0.2 meV. Where the carrier leaves its orbital on the defect, the difference of the two curves is extended as a straight line. Levels have Kumagai and Oba's correction (Phys. Rev. B 89, 195205), and count from that method's own band edges. The ions beyond the cell are added, as a second vibration that a point charge displaces, to the relaxation energies, Huang–Rhys factors, light, barriers and cross-sections. Cross-sections follow Alkauskas, Yan and Van de Walle (Phys. Rev. B 90, 075202), on each method's anharmonic curves. All take HSE06's electron–phonon coupling with the bands within 26 meV of the edge, uncorrected for the cell's charge, and a point charge's Sommerfeld factor at HSE06's harmonic mean mass. That analysis is by our own code. There is no spin–orbit coupling, dispersion term, vibrational entropy or narrowing of the gap by vibrations.", "lab_check": {"result": "This kind missed most of the marks that were set before it was compared with measurements. Only its levels passed. The figures are HSE06's, mostly for Si, Ge and GaN, and no gate oxide or silicon nitride was checked.", "levels": "Passed in HSE06 and DD-r²SCAN, and missed in the other two. 55 of 57 were found, and missed by 0.13 eV on average (10% of the gap), and by up to 0.67. DD-r²SCAN's missed by 0.13, HISS's by 0.18 and r²SCAN's by 0.28. Differences within a host missed by 0.14 eV, which is 90% of their mean size, though those over 0.2 eV had the right sign in 93% of pairs. The only three in oxides (Ga₂O₃ and ZnO) were all about 0.4 eV too shallow (34 to 71% of their depth). HSE06's gaps of GaN and AlN are 8% too narrow, and the other hybrids' 5 to 16% too wide. Oxides' gaps may be further off.", "relaxation_energies": "Missed. 20 were too large by 0.17 eV on average (53% of the measured mean), as an offset and not a factor, and the other hybrids' were larger still. In GaN about 0.07 eV of that comes from how the measured ones are defined. Changes within a host were good to 28%, and those over 0.1 eV had the right sign in 96% of pairs. Ten phonon energies were 37% too low, largely as they leave out the ions beyond the cell.", "light": "Missed. All 16 energies were too low, by 0.45 eV on average (17%; DD-r²SCAN's missed by 12% and HISS's by 11%) and by up to 1.3 in ZnO, though changes over 0.2 eV within a host all had the right sign. Ten widths in GaN were within 11% on average, but their order was unreliable.", "cross_sections": "Missed badly. 30 of 44 got a value. The 16 that release under three times their relaxation energy were off by a median factor of 10, and by up to 10⁵. The other 14 were off by a median factor of about 6,000, and by up to 10¹⁰ or more, nearly all too low, as were all 7 at attractive centres.", "barriers": "Missed. The cross-sections' own had a value for only 11, which missed by 0.02 eV on average, or as much as their size. Of the 16 classical barriers on the curves, 8 were under 0.1 eV, and the rest were 0.12 to 2.3 eV. So a high barrier or a small cross-section here doesn't show that the real capture is slow."}, "known_error": "A random sample, of 69 levels of 25 defects, was repeated in HSE06 in a cell about twice as large, at one k-point. In gaps over 2 eV the levels moved by 0.3% of the gap on average, the relaxation energies by 1.5% of their mean and the barriers by 5% of theirs. In narrower gaps those were 1.3%, 7% and 27%, the last mostly in a few cases. Cross-sections typically moved under twofold, but at worst by over 10⁵ (in Ge). By the later, fuller set of those repeats, about one in nine distances between the minima, and one in seven Huang–Rhys factors, moved by 10% or more. Searching 26 crossings in all coordinates changed their barriers by about 20% of their mean, and lowered 5 by over 0.1 eV. In a small cell, VASP's HSE06 repeated 172 sums of the two relaxation energies to 0.3% of their mean in the wider gaps, and to 0.5% in the narrower. In one more it ended in another electronic state, and was 55% higher. A barrier that rests on an extended curve is rough. Searching 47 defects again, with three times the random moves, found a state that was over 0.1 eV lower at 5 of their 154 stable charges (3%), all in oxides.", "definitions": "Q is the mass-weighted distance along the straight line from the higher charge's minimum (x = 0) to the lower's (x = 1). A charge's relaxation energy is its energy at the other's structure above its own minimum. Its phonon energy is from the cell's curvature along Q about that minimum, and its Huang–Rhys factor counts the phonons in its relaxation. A barrier on the curves is the least classical energy at which the two states meet, with the carrier at its band's edge. Tunnelling or a crossing off the line can make a real activation energy far lower, and a repulsive centre's field adds to it. Marcus's is (released − λ)²/4λ, for the mean relaxation energy λ, where the two are within twofold. A capture is inverted if it releases more than the final charge's relaxation energy. Light's energies are vertical ones, between the level and that band's edge. They're given where they lie in the gap and both charges keep the carrier on the defect, and don't show that it glows. A width is at half height, for a Gaussian. It takes one vibration along the line for all those in the cell, and so is narrower than they would give wherever soft and stiff ones both take part. A cross-section is for direct capture by many phonons alone, into one final structure, and is the coefficient over √(3kT/m), with the density-of-states mass. It leaves out capture through excited or hydrogen-like states, other vibrations, Auger capture and light, so a real one can be far larger. The carrier is taken to be in its band, though many oxides trap holes by themselves. A host's atom between the sites, with an empty site beside it, has sometimes just swung aside by about 1 Å, with its bonds whole. A small v is a vacancy.", "notes_with_values_in_HSE06_unless_they_name_another_method": ["Some of these results are doubtful; see the notes after them."], "band_gap_eV": {"HSE06": 2.08, "DD-r²SCAN": 2.35, "HISS": 2.38, "r²SCAN": 1.81}, "level_above_valence_band_eV": {"HSE06": 0.19, "DD-r²SCAN": 0.25, "HISS": 0.34, "r²SCAN": -0.05}, "distance_between_the_minima_u½Å": {"HSE06": 3.64, "DD-r²SCAN": 3.39, "HISS": 3.78, "r²SCAN": 3.35}, "longest_move_of_an_atom_Å": {"HSE06": 0.47, "DD-r²SCAN": 0.44, "HISS": 0.49, "r²SCAN": 0.46}, "part_of_each_relaxation_energy_from_ions_beyond_the_cell_eV": 0.03, "states": [{"charge": 4, "net_spin_μB": 0, "structure_in_HSE06": "One Al lies between the sites, with 3 As at 2.62 Å and 6 Al at 2.88 to 3.23 Å. A 4-fold site of As is empty, 2.06 Å from the Al.", "relaxation_energy_eV": {"HSE06": 0.51, "DD-r²SCAN": 0.5, "HISS": 0.6, "r²SCAN": 0.44}, "phonon_energy_meV": {"HSE06": 19, "DD-r²SCAN": 20, "HISS": 19, "r²SCAN": 19}, "Huang_Rhys_factor": {"HSE06": 26.0, "DD-r²SCAN": 24.0, "HISS": 30.0, "r²SCAN": 21.0}}, {"charge": 3, "net_spin_μB": 1, "structure_in_HSE06": "One Al lies between the sites, with 3 Al at 2.65 to 2.89 Å and 3 As at 2.74 to 2.97 Å. A 4-fold site of As is empty, 1.59 Å from the Al.", "relaxation_energy_eV": {"HSE06": 0.48, "DD-r²SCAN": 0.47, "HISS": 0.56, "r²SCAN": 0.42}, "phonon_energy_meV": {"HSE06": 17, "DD-r²SCAN": 18, "HISS": 18, "r²SCAN": 17}, "Huang_Rhys_factor": {"HSE06": 27.0, "DD-r²SCAN": 25.0, "HISS": 29.0, "r²SCAN": 24.0}}], "electron_capture": {"reaction": "Al_As(+4) + e⁻ → Al_As(+3)", "centre": "attractive", "energy_released_eV": {"HSE06": 1.9, "DD-r²SCAN": 2.1, "HISS": 2.03, "r²SCAN": 1.85}, "barrier_rests_on_an_extended_curve_in": "HSE06, DD-r²SCAN, HISS and r²SCAN", "Marcus's_barrier_eV": {"HSE06": 0.99, "DD-r²SCAN": 1.36, "HISS": 0.91, "r²SCAN": 1.19}, "emitted_light_eV": {"HSE06": 1.42, "DD-r²SCAN": 1.63, "HISS": 1.48, "r²SCAN": 1.43}, "its_width_at_0_K_eV": {"HSE06": 0.21, "DD-r²SCAN": 0.21, "HISS": 0.23, "r²SCAN": 0.2}, "doubts_on_the_cross_section": "In HSE06 the capture releases over three times its relaxation energy, where one vibration gives far too little, and other routes usually take over. An attractive centre often captures much faster through its hydrogen-like states.", "direct_multiphonon_cross_section_at_300_K_cm²": {"HSE06": "under 1e-24", "DD-r²SCAN": "under 1e-24", "HISS": "under 1e-24", "r²SCAN": "under 1e-24"}, "in_HSE06": {"coupling_eV_per_u½Å": 0.013, "coupling_taken_at": "Al_As(+3)", "Sommerfeld_factor_at_300_K": 35.0}}, "hole_capture": {"reaction": "Al_As(+3) + h⁺ → Al_As(+4)", "centre": "repulsive", "energy_released_eV": {"HSE06": 0.19, "DD-r²SCAN": 0.25, "HISS": 0.34, "r²SCAN": -0.05}, "barrier_on_the_curves_eV": {"HSE06": 0.05, "DD-r²SCAN": 0.03, "HISS": 0.03}, "Marcus's_barrier_eV": {"HSE06": 0.05, "DD-r²SCAN": 0.03, "HISS": 0.02, "r²SCAN": 0.13}, "absorbed_light_that_frees_the_carrier_eV": {"HSE06": 0.67, "DD-r²SCAN": 0.71, "HISS": 0.9, "r²SCAN": 0.37}, "doubts_on_the_cross_section": "A point charge overstates the repulsion of so heavy or weakly screened a carrier.", "direct_multiphonon_cross_section_at_300_K_cm²": {"HSE06": 4.1e-20, "DD-r²SCAN": 1e-19, "HISS": 1.5e-19, "r²SCAN": 6.7e-22}, "its_range_among_the_hybrids_in_decades": 0.6, "in_HSE06": {"coupling_eV_per_u½Å": 0.0098, "coupling_taken_at": "Al_As(+4)", "Sommerfeld_factor_at_300_K": 5.8e-05, "coefficient_at_300_K_cm³_per_s": 5e-13, "cross_section_cm²": {"150 K": 5.2e-22, "450 K": 2.5e-19}, "its_activation_energy_near_300_K_eV": 0.13}}, "agreement_between_methods": {"the_level_lies": {"in the gap's lower half": "HSE06, DD-r²SCAN and HISS", "outside the gap": "r²SCAN"}, "the_lower_barrier_on_the_curves_is": {"the hole's": "HSE06, DD-r²SCAN, HISS and r²SCAN"}, "the_electron's_capture_is": {"inverted": "HSE06, DD-r²SCAN, HISS and r²SCAN"}, "the_hole's_capture_is": {"not inverted": "HSE06, DD-r²SCAN, HISS and r²SCAN"}, "range_of_λ_among_the_hybrids_as_percent_of_its_mean": 19}, "atoms_in_HSE06": {"orbital_that_takes_the_carrier": "By Löwdin's projections at x = 0.5 and one k-point, which can make like atoms differ, it has 20% on Al1 (mostly p), 16% on Al2 (mostly p), 16% on Al3 (mostly p), 8% on As1 (mostly p) and 7% on As3 (mostly p), and 5% on the half of the atoms that is furthest from the defect.", "bonds_and_near_distances_that_change_most_Å_from_+4_to_+3": ["As1–Al1 2.623 → 2.969", "As3–Al1 2.623 → 2.905", "Al3–Al1 2.882 → 2.648", "Al2–Al1 2.882 → 2.653", "Al6–As1 2.632 → 2.516", "As2–Al1 2.623 → 2.739"], "columns": "atom | place at x = 0, in Å from the defect's middle | move to x = 1, in Å | moments at x = 0 and 1, in μB | Bader charges likewise", "nearest_atoms": ["Al1 | 0.59 -0.59 -0.59 | -0.29 0.28 0.25 | 0.00 0.22 | 0.94 0.22", "As1 | 2.27 -2.27 0.54 | 0.06 -0.03 0.04 | 0.00 0.08 | -2.16 -2.03", "As2 | -0.54 -2.27 -2.27 | 0.04 0.08 0.09 | 0.00 -0.01 | -2.16 -2.12", "As3 | 2.27 0.54 -2.27 | 0.04 0.02 0.01 | 0.00 0.07 | -2.16 -2.03", "Al2 | 0.99 -0.99 2.23 | -0.08 -0.01 -0.08 | 0.00 0.16 | 1.90 1.83", "Al3 | 0.99 2.23 -0.99 | -0.10 -0.05 -0.01 | 0.00 0.17 | 1.90 1.83", "Al4 | -2.23 -1.00 -1.00 | -0.15 -0.08 -0.09 | 0.00 0.00 | 1.90 1.93", "Al5 | -2.33 2.33 2.33 | 0.02 -0.02 -0.02 | 0.00 0.00 | 1.98 1.98", "Al6 | 3.76 -3.76 2.11 | -0.01 0.03 -0.04 | 0.00 0.03 | 2.04 2.06"]}, "curves_in_HSE06": {"columns": "x | Q in u½Å | the cell's energy in eV above its own minimum, of Al_As(+4) | of Al_As(+3). Brackets mark a point that the curve leaves out, as one charge's electrons are changing their state there or before it, and a dash one that wasn't obtained.", "points": ["-2.04 | -7.42 | 2.543 | –", "-1.49 | -5.41 | 1.390 | –", "-0.99 | -3.61 | 0.612 | –", "0.00 | 0.00 | 0.000 | 0.453", "0.25 | 0.91 | 0.034 | 0.257", "0.50 | 1.82 | 0.131 | 0.116", "0.75 | 2.73 | 0.284 | 0.029", "1.00 | 3.64 | 0.483 | 0.000", "1.55 | 5.65 | (1.036) | 0.142", "2.14 | 7.78 | (1.643) | 0.586", "2.77 | 10.09 | (2.281) | 1.299", "3.41 | 12.40 | – | 2.122"]}, "host_crystal": {"primitive_cell_Å": ["2.8394 -2.8394 0.0000", "-2.8394 0.0000 -2.8393", "2.8394 2.8394 0.0000"], "supercell_matrix": [[-3, -6, -3], [-3, 0, 3], [-3, 0, -3]], "nearest_image_Å": 17, "means_over_directions_in_r²SCAN": {"optical_permittivity": 8.26, "static_permittivity": 10.3, "mean_longitudinal_optical_phonon_meV": 49}, "masses_of_one_band_and_valley_in_HSE06": {"electron": {"density_of_states": 0.35, "harmonic_mean": 0.31}, "hole": {"density_of_states": 0.94, "harmonic_mean": 0.25}}}, "notes_on_the_results": {"notes_with_values_in_HSE06_unless_they_name_another_method": ["Al_As(+3) is never the lowest charge (a negative U), by at least 0.12 eV: +4 and +1 are equal at 0.07 eV from the valence band's edge.", "In r²SCAN the level lies outside the gap, so one of the two charges would give up its carrier to a band."]}, "run_times": ["HSE06 relaxation and search for lower electronic states in our DFT code, 3 runs (216 atoms): 26 to 34 s each on one H100.", "HSE06 in our DFT code: both charges' relaxations, the points of both curves, and the searches for lower electronic states (216 atoms): 260 s on one H100.", "HSE06 relaxation of the perfect supercell, and band edges in the primitive cell, in our DFT code (216 atoms): 13 s on one H100.", "HSE06 electron–phonon couplings with the band edges in our DFT code (216 atoms): 179 s on one H100.", "DD-r²SCAN in our DFT code: both charges' relaxations, the points of both curves, and the searches for lower electronic states (216 atoms): 540 s on one H100.", "DD-r²SCAN relaxation of the perfect supercell, and band edges in the primitive cell, in our DFT code (216 atoms): 24 s on one H100.", "HISS in our DFT code: both charges' relaxations, the points of both curves, and the searches for lower electronic states (216 atoms): 312 s on one H100.", "HISS relaxation of the perfect supercell, and band edges in the primitive cell, in our DFT code (216 atoms): 28 s on one H100.", "r²SCAN in our DFT code: both charges' relaxations, the points of both curves, and the searches for lower electronic states (216 atoms): 3,013 s on 32 vCPUs (Intel Xeon 6975P-C).", "r²SCAN relaxation of the perfect supercell, and band edges in the primitive cell, in our DFT code (216 atoms): 75 s on 32 vCPUs (Intel Xeon)."]}